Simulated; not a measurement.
{"formula": "TlSrPS4", "space_group": "Pnma", "property": "lattice thermal conductivity", "of": {"temperature_K": 300}, "method": {"name": "the phonons' Boltzmann equation with three-phonon, four-phonon and isotope scattering, and wave-like tunnelling between branches, on forces from r²SCAN+rVV10", "program": "The DFT code, phono3py 4.13 and FourPhonon 1.3, with our own scripts for the force constants", "known_error": "In our tests near 300 K, some in PBEsol, crystals that were too anharmonic for this method or had imaginary modes came out at 0.3 to 4 times the measured value."}, "notes": ["An element's sites are numbered in the order in which the structure lists them.", "Wavevectors q are in the reciprocal axes of the conventional cell.", "The vibrations are calculated without spin–orbit coupling, which can shift them with such heavy atoms.", "The remaining notes are on the crystal's structure and ground state.", "The gap in r²SCAN+rVV10 is typically 20 to 30% too narrow, by our tests.", "With spin–orbit coupling a gap in r²SCAN+rVV10 is usually too narrow, so it needn't be nearer the real one than the gap without."], "caution": "Some of these results are doubtful; see the notes after them.", "values": {"conductivity_W_per_m_K": null}, "structure": {"cell": {"a": 12.415, "b": 6.585, "c": 8.667}, "sites": [["Tl", "4c", 0.1057, 0.25, 0.1256], ["Sr", "4c", 0.1373, 0.25, 0.6094], ["P", "4c", 0.3486, 0.25, 0.8754], ["S", "4c", 0.432, 0.25, 0.0786], ["S", "4c", 0.4452, 0.25, 0.6853], ["S", "8d", 0.2489, 0.0019, 0.8655]], "relaxed_in": "r²SCAN+rVV10", "starting_structure": "a measured one from the Crystallography Open Database"}, "ground_state": {"method": "r²SCAN+rVV10", "program": "dft", "energy_above_hull_meV_per_atom": 0, "magnetic_order": "none"}, "notes_on_the_results": {"notes": ["The conductivity isn't settled, since at 300 K the calculated widths of its phonons are on average 8.1% of their frequencies, and we trust this perturbation theory only up to 8%. The fitted force constants give no imaginary phonon.", "The solution itself came to 0.47 W/(m K), as a mean over directions. That and the figures below may be far off, and count as no values. In our tests, crystals that were too anharmonic mostly came out at 0.4 to 0.9 times their measured conductivities, but CuI at 4 times. The force constants were fitted to the forces in 50 randomly displaced supercells, with Born charges found by perturbation theory with r²SCAN.", "By direction, the solution came to 0.41 W/(m K) along a, 0.55 along b and 0.45 along c.", "The heat capacity is 1.45 MJ/(m³ K). In displacements as large as classical thermal motion's, the cubic forces are 18% of the harmonic ones. The strongest bonds set that figure, which says little of a loosely held atom. Over all the modes, most of which carry little heat, the phonons' widths are on average 8.1% of their frequencies. Four-phonon collisions make 20% of the scattering of those that carry the heat.", "Half of the heat is carried by phonons below 23 cm⁻¹, and nine tenths below 167, in a spectrum that reaches 587 and whose widest gap runs from 302 to 416. Half is carried by free paths of over 6.8 nm, in modes that hold 0.87% of the heat capacity. Half is carried by phonons that are faster than 1.4 km/s, and half by those that live longer than 5.6 ps. These medians follow whichever modes still carry the heat, so more scattering can raise them.", "By frequency, in steps of 50 cm⁻¹ from zero, the shares of the heat are 73, 11, 5, 3, 2 and 4%, with 4% above 300. By branch, counted from the lowest at each wavevector, the first 6 carry 28, 18, 10, 7, 1 and 1%, and the other 78 together 36%.", "These are the 8 modes with the largest shares of the heat on this mesh of 175 wavevectors, each with its number of equivalent wavevectors, its frequency, speed and lifetime, and their joint share: branch 3 at q = (1/5, 0, 0), ×2, 14 cm⁻¹, 2.5 km/s, 33 ps, 5.9%; branch 1 at q = (1/5, 0, 1/5), ×4, 11 cm⁻¹, 2.0 km/s, 18 ps, 5.8%; branch 1 at q = (1/5, 1/7, 1/5), ×8, 16 cm⁻¹, 1.5 km/s, 11 ps, 3.4%; branch 2 at q = (0, 0, 1/5), ×2, 17 cm⁻¹, 2.0 km/s, 14 ps, 2.9%; branch 1 at q = (0, 1/7, 0), ×2, 10 cm⁻¹, 1.4 km/s, 34 ps, 2.9%; branch 2 at q = (0, 1/7, 0), ×2, 14 cm⁻¹, 1.9 km/s, 17 ps, 2.8%; branch 2 at q = (1/5, 1/7, 0), ×4, 18 cm⁻¹, 1.9 km/s, 9.7 ps, 2.4%; branch 1 at q = (0, 1/7, 1/5), ×4, 19 cm⁻¹, 1.7 km/s, 11 ps, 2.3%. The modes nearest Γ also stand for the longer waves that the mesh misses, so their shares, and those of the lowest frequencies, depend on the mesh. The four-phonon rates are sampled at random, so the lifetime and share of a mode that is scattered mostly that way can be far off.", "It would be 25% higher without four-phonon scattering, 1% higher with one isotope of each element, and 1% lower by relaxation times, which treat every collision as resisting the flow. Tunnelling between modes gives 37% of it, or 0.18 W/(m K), which is left out of the shares of the heat above. Our own correction for the longest sound waves, which phono3py's mesh samples poorly, gives 9% of the conductivity. In grains of 100 nm, whose walls scatter every phonon, it is 0.43 W/(m K), or 91% as much. That includes 0.18 W/(m K) of tunnelling, which was calculated again with the walls' scattering added to the modes' widths. Of the heat in those grains, tunnelling aside, half is carried below 26 cm⁻¹ and nine tenths below 218, and the lowest three branches carry 50%. With tunnelling, the conductivity within such a grain is 0.37 W/(m K) along a, 0.52 along b and 0.41 along c. Tunnelling isn't calculated again for the mean values without four-phonon scattering and with one isotope of each element, but is held at 0.18 W/(m K).", "By the fitted force constants, the lowest optical mode at Γ is 21 cm⁻¹, moving the atoms mostly along b, with 59% of its kinetic energy on Tl, 28% on Sr and 12% on S; and the lowest mode of the waves that double the cell, at q = (1/2, 0, 0), is 15 cm⁻¹, moving the atoms mostly along b, with 56% of its kinetic energy on Tl, 25% on Sr and 15% on S (10% on S3). Under 40 cm⁻¹ the fit can be off by tens of cm⁻¹, and can hide a weak instability. A mode can be low because its atoms are heavy, so these shares needn't show which atom is held most loosely.", "At 300 K its phonons are strongly damped. Heat then also shifts their frequencies, which is left out, and can change the value by a third or more.", "A separate calculation of its harmonic spectrum, by frozen waves, found no imaginary mode at its own wavevectors."]}, "run_times": {"this_property": ["Drawing of randomly displaced supercells: 2 s on 4 vCPUs (AMD EPYC).", "r²SCAN+rVV10 single point, 54 runs: from 13 s (84 atoms, 4 k-points) to 59 s (140 atoms, 2×2×2 k-mesh) on 16 vCPUs, summing to 22 min.", "r²SCAN DFPT permittivity and Born charges with their ground state (28 atoms, 24 k-points, further k-points of its own for the field's response): 80 s on 16 vCPUs (AMD EPYC).", "phono3py and FourPhonon, phonon Boltzmann transport with three-phonon scattering and randomly sampled four-phonon processes, after a fit of force constants to given forces (28 atoms, 175 three-phonon q-points): 8.0 min on 16 vCPUs (AMD EPYC).", "Together these used 8.3 vCPU-hours."]}}